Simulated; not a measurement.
{"formula": "TbAu2Si2", "space_group": "I4/mmm", "property": "surface energy and work function", "of": {"face": "(1 0 3)", "termination": "Au, with Si at 0.23 Å beneath it as cut"}, "method": {"name": "r²SCAN on a slab", "program": "our DFT code", "known_error": "In our r²SCAN tests, work functions were 0.2 eV too low on average and up to 0.7 (37 faces of 16 crystals), and five elements' mean surface energies within 21% of measurement; compounds' are untested."}, "notes": ["The surface stress is rough: in our test on one face of a metal, it went from 0.8 to 1.9 N/m with the mesh and the thickness.", "The slab is bare and stoichiometric. A learned potential (PET-OMat) chose its cut and starting positions, from which r²SCAN relaxed it. A reconstruction may have been missed, and no other thickness was tried.", "The values leave out spin–orbit coupling.", "The remaining notes are on the crystal's structure and ground state.", "Tb is calculated as trivalent, with its 4f electrons held in the core, so their moment and levels are left out. Its PAW file is pslibrary's, regenerated with an added f projector that was set by agreement with VASP.", "The ground state's values with spin–orbit coupling are our DFT code's without it, plus the changes that VASP finds in r²SCAN, since our DFT code can't add it with our PAW files that hold 4f electrons in the core."], "caution": "Some of these results are doubtful; see the notes after them.", "values": {"surface_energy_J_per_m2": 0.88, "work_function_eV": 4.44, "tensile_surface_stress_averaged_over_directions_N_per_m": 1.9, "outer_atoms_move_out_from_slab_middle_A": {"Au": -0.33}}, "structure": {"cell": {"a": 4.248, "c": 10.176}, "sites": [["Tb", "2a", 0, 0, 0], ["Au", "4d", 0, 0.5, 0.25], ["Si", "4e", 0, 0, 0.3874]], "relaxed_in": "r²SCAN", "starting_structure": "a calculated one from the Materials Project", "slab": {"atoms": 30, "thickness_A": 15.9, "surface_cell": {"a": 4.25, "b": 8.43, "gamma": 104.6}}}, "ground_state": {"method": "r²SCAN", "program": "our DFT code", "energy_above_hull_meV_per_atom": 1, "magnetic_order_without_4f_moments": "none"}, "notes_on_the_results": {"notes": ["Relaxing moves Au atoms by up to 1.3 Å, so the values are of a face that has rearranged, and may no longer end as it was cut.", "The cut breaks 17.3 Tb–Au (3.31 Å), 11.5 Tb–Si (3.22 Å), 5.8 Au–Au (3.00 Å), 5.8 Au–Si (2.54 Å) and 2.9 Si–Si (2.29 Å) bonds per nm², for the two new faces together."]}, "run_times": {"this_property": ["The learned potential PET-OMat, first guess at the structure, which DFT may not use (5 atoms): 13 s on 4 vCPUs (AMD EPYC).", "The learned potential PET-OMat, screening and relaxations of candidate slabs, 3 runs (at most 112 atoms): from 26 s (1 face) to 2.3 min (12 faces) on 16 vCPUs, summing to 3.5 min.", "Our DFT code, r²SCAN relaxation in a fixed cell, 2 runs (cell with vacuum): 5 s (30 atoms, 45 k-points, 5 steps) and 7 s (40 atoms, 36 k-points, 7 steps) on one H100 GPU.", "Our DFT code, r²SCAN relaxation in a fixed cell, 2 runs (cell with vacuum): 46 s (30 atoms, 36 k-points, 5 steps) and 51 s (20 atoms, 81 k-points, 7 steps) on 16 vCPUs (AMD EPYC).", "Our DFT code, r²SCAN single point, 5 runs: from 38 s (5 atoms, 2,873 k-points) to 3.2 min (40 atoms, 65 k-points, cell with vacuum) on 4 vCPUs, summing to 8.7 min.", "Our DFT code, r²SCAN single point, 3 runs: from 21 s (10 atoms, 1,053 k-points) to 29 s (30 atoms, 81 k-points, cell with vacuum) on 16 vCPUs (AMD EPYC), summing to 78 s.", "Together these used 2.3 vCPU-hours and 12 s of an H100.", "These runs were for 4 cuts of its faces together."]}}